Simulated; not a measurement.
{"formula": "Cu3MnS4", "space_group": "I-42m", "property": "surface energy and work function", "of": {"face": "(1 0 1)", "terminations": ["S, with Cu at 0.58 Å, S at 1.17 Å and Mn at 1.75 Å beneath it as cut", "Cu, with S at 0.59 Å, Cu at 1.17 Å, S at 1.76 Å and Mn at 2.34 Å beneath it as cut"]}, "method": {"name": "r²SCAN on a slab", "program": "dft", "known_error": "In our r²SCAN tests on four faces of Fe and Ni, work functions were 0.25 to 1.0 eV too low, and Fe's mean surface energy matched measurement; other magnets' are untested."}, "notes": ["The slab was started in the crystal's magnetic order, and no other was tried at the face.", "The surface stress is rough: in our test on one face of a metal, it went from 0.8 to 1.9 N/m with the mesh and the thickness.", "The moments are sizes, for each element's outermost atoms, however deep those lie. Each is within a sphere whose radius is about 0.4 of its atom's shortest bond, so a change in that bond at the face changes the value by that alone.", "The cut breaks 13.1 Cu–S (2.26 to 2.27 Å) bonds per nm², for the two new faces together.", "The slab's two sides differ, so its energy and stress are their means, and any pair of numbers is in the order of the terminations.", "The slab is bare and stoichiometric. A learned potential (PET-OMat) chose its cut and starting positions, from which r²SCAN relaxed it, with its middle held. A reconstruction may have been missed, and no other thickness was tried.", "The remaining notes are on the crystal's structure and ground state.", "Without a U, r²SCAN can turn an insulating sulfide or selenide with moments into a metal, as r²SCAN did GaV₄S₈ in our tests, though most such metals had no gap in HSE06 either.", "r²SCAN can give a metal moments that are too large, or that the real one lacks, and can choose the wrong order."], "caution": "Some of these results are doubtful; see the notes after them.", "values": {"mean_surface_energy_J_per_m2": 0.58, "work_function_eV": [5.92, 5.72], "mean_tensile_surface_stress_averaged_over_directions_N_per_m": 0.1, "outer_atoms_move_out_from_slab_middle_A": [{"S": -0.12}, {"Cu": -1.1}], "moment_within_spheres_of_topmost_atoms_μB": [{"Mn": 2.57}, {"Mn": 3.35}], "their_moment_within_spheres_in_the_crystal_μB": [{"Mn": 3.37}, {"Mn": 3.37}]}, "structure": {"cell": {"a": 5.235, "c": 10.406}, "sites": [["Cu", "2a", 0, 0, 0], ["Cu", "4d", 0, 0.5, 0.25], ["Mn", "2b", 0, 0, 0.5], ["S", "8i", 0.2496, 0.2496, 0.3748]], "relaxed_in": "r²SCAN", "starting_structure": "a calculated one from the Alexandria database", "slab": {"atoms": 24, "thickness_A": 14.0, "surface_cell": {"a": 5.24, "b": 6.39, "gamma": 114.2}}}, "ground_state": {"method": "r²SCAN", "program": "dft", "energy_above_hull_meV_per_atom": 15, "magnetic_order": "ferrimagnetic"}, "notes_on_the_results": {"notes": ["Relaxing moves Cu atoms by up to 1.2 Å, so the values are of a face that has rearranged, and may no longer end as it was cut.", "Another cut of this face gives 0.58 J/m².", "The remaining notes are on the crystal's structure and ground state.", "Learned potentials relaxed some other structures of this formula and put them higher, and DFT didn't calculate them, so one may still be lower."]}, "run_times": {"this_property": ["The learned potential PET-OMat, first guess at the structure, which DFT may not use (8 atoms): 7 s on 4 vCPUs (AMD EPYC).", "The learned potential PET-OMat, screening and relaxations of candidate slabs, 3 runs (at most 96 atoms): from 42 s (1 face) to 6.1 min (13 faces) on 16 vCPUs (AMD EPYC), summing to 7.9 min.", "r²SCAN relaxation in a fixed cell, 5 runs (spin-polarised, cell with vacuum): from 25 s (16 atoms, 49 k-points, 7 steps) to 7.5 min (64 atoms, 18 k-points, 8 steps) on 16 vCPUs, summing to 20 min.", "r²SCAN single point, 10 runs (spin-polarised): from 23 s (16 atoms, 121 k-points, cell with vacuum) to 11 min (64 atoms, 36 k-points, cell with vacuum) on 16 vCPUs, summing to 39 min.", "Together these used 18 vCPU-hours.", "These runs were for 5 cuts of its faces together."]}}